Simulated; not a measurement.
{"formula": "Ca2Pd5Bi", "space_group": "I4mm", "property": "orbital make-up of the electronic states", "method": {"name": "r²SCAN, with Löwdin's projections of the states", "program": "our DFT code", "known_error": "In our tests on 61 crystals, our DFT code and VASP agreed within 0.05 eV on a centre and 1 point on a share nine times in ten, but another choice of orbitals often changes a share by 10 to 60% of itself, and typically moves a centre by 0.1 eV, or by 0.3 for an early metal's d and 0.7 for a metal's p."}, "notes": ["Our DFT code projects the states on free atoms' orbitals, made orthogonal by Löwdin's method, and our own script averages over energy, so counts and shares are approximate.", "A shell's centre is the mean energy of the middle 80% of its filled states, over all its element's atoms, and its marks are the means around their 10% and 90% points. Its count includes its share of the bonds, so a formally empty shell has one too.", "Energies are from the Fermi level, and states are counted down to −12 eV, or −17 for Bi 6s and Bi 6p. A shell may have gaps between its marks, so its centre is a mean and needn't be a level. Weight in a distant band can pull a mark far out, and the centre too.", "Densities of states are of both spins, and are converged to about 5%, except beside narrow peaks and in dips. Those at the Fermi level are averaged over about 0.1 eV, so beside a steep edge they take in its tail.", "The rest of the states lies in shells that aren't named, such as most elements' outer s, or in no orbital, as between the atoms. Most metals' empty p shells aren't projected on, so their neighbours' counts and shares take in part of that weight.", "The empty d shell of Ca is projected on for the shares, and not for the counts.", "The d shell of Ca is wide enough to take in part of the neighbours' states, so its weight at the Fermi level can be too high.", "These states are calculated without spin–orbit coupling, which would split Bi 6p."], "structure": {"cell": {"a": 6.369, "c": 7.468}, "sites": [["Ca", "4b", 0, 0.5, 0], ["Pd", "2a", 0, 0, 0.0189], ["Pd", "8c", 0.2209, 0.2209, 0.7435], ["Bi", "2a", 0, 0, 0.4115]], "relaxed_in": "r²SCAN", "starting_structure": "a calculated one from the Alexandria database"}, "values": {"filled_shells": {"Pd 4d": {"electrons_per_atom": 9.6, "centre_eV": -2.7, "lower_mark_eV": -4.0, "upper_mark_eV": -1.3}, "Bi 6s": {"electrons_per_atom": 1.8, "centre_eV": -11.41, "lower_mark_eV": -11.9, "upper_mark_eV": -4.7}, "Bi 6p": {"electrons_per_atom": 3.5, "centre_eV": -3.67, "lower_mark_eV": -5.3, "upper_mark_eV": -0.7}}, "states_at_the_fermi_level_per_eV_per_atom": 0.54, "mean_states_per_eV_per_atom_in_ranges_from_the_fermi_level": {"−1.5 to 0 eV": 0.69, "−0.3 to 0 eV": 0.39, "0 to 0.3 eV": 0.4, "0 to 1.5 eV": 0.36}, "shares_at_the_fermi_level_percent": {"Pd 4d": 36, "Bi 6p": 14, "Ca 3d": 12, "Bi 6s": 6, "the rest": 32}, "states_at_the_fermi_level_per_eV_per_atom_of_its_element": {"Ca 3d": 0.25, "Pd 4d": 0.31, "Bi 6s": 0.25, "Bi 6p": 0.62}}, "ground_state": {"method": "r²SCAN", "program": "our DFT code", "energy_above_hull_meV_per_atom": 64, "magnetic_order": "none"}, "notes_on_the_results": {"notes": ["Within 1.5 eV of the Fermi level the density of states, per eV and atom and averaged over about 0.1 eV, is highest (1.67) at the lower end of that range. Within 1.5 eV of the Fermi level it is lowest (0.058) at +0.45 eV."]}, "run_times": {"this_property": ["Our DFT code, r²SCAN single point with density of states, 2 runs (8 atoms, 8×8×8 k-mesh, 15×15×15 k-mesh for the density of states): 31 to 33 s each on 16 vCPUs (AMD EPYC).", "Of these, the runs added for the analysis of the shells (methods run: r²SCAN) used 8.3 vCPU-minutes.", "Of these, the runs added for the analysis of the Fermi level (methods run: r²SCAN) used 8.8 vCPU-minutes.", "A calculation may also rest on runs that weren't added for it."]}}